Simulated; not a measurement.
{"formula": "HfZr3S8", "space_group": "R-3m", "property": "large polarons", "method": {"name": "r²SCAN+rVV10, by Fröhlich's model and Feynman's solution of it, from the band masses, the Born charges and the vibrations at Γ, with the response to a field in r²SCAN", "program": "dft", "known_error": "In our tests on six simple semiconductors and halides, the electrons' coupling lay within 20% of the value that follows from measurements in five (listed by Devreese, arXiv:cond-mat/0004497) and was half of it in CuCl (whose measured phonon we took from memory), and holes, edges of d or f bands and compounds of Pb, Bi or Po weren't tested."}, "notes": ["Spin–orbit coupling is left out. Where an edge is made of the levels of Hf, other than s levels, it can change that carrier's mass severalfold, and the other values change with the mass.", "Masses are in electron masses, at the polar phonons' energy from each band edge, and α is the Fröhlich coupling. The model leaves out short-range forces, which can trap a carrier whatever its α.", "Here k is in the reciprocal vectors of the cell that is given.", "The remaining notes are on the crystal's structure and ground state.", "The gap in r²SCAN+rVV10 is typically 20 to 30% too narrow, by our tests."], "caution": "Some of these results are doubtful; see the notes after them.", "values": {"electron_frohlich_coupling": 1.36, "electron_polaron_binding_meV": 52, "electron_polaron_mass_m_e": 0.79, "hole_frohlich_coupling": 1.78, "hole_polaron_binding_meV": 71, "hole_polaron_mass_m_e": 1.4, "mean_longitudinal_polar_phonon_meV": 38}, "structure": {"cell": {"a": 7.334, "c": 18.008}, "sites": [["Hf", "3a", 0, 0, 0], ["Zr", "9e", 0.5, 0, 0], ["S", "6c", 0, 0, 0.2533], ["S", "18h", 0.1653, 0.8347, 0.0798]], "relaxed_in": "r²SCAN+rVV10", "starting_structure": "a calculated one from the Alexandria database"}, "ground_state": {"method": "r²SCAN+rVV10", "program": "dft", "energy_above_hull_meV_per_atom": 8, "magnetic_order": "none"}, "notes_on_the_results": {"notes": ["ε∞ is 7.64 and ε₀ is 29.1, and 1/ε∞ − 1/ε₀, as a mean over directions, is 0.0919. The longitudinal polar modes that screen most lie between 30 and 43 meV.", "Electrons, at Γ: the conductivity mass is 0.61, and α uses ⟨√m⟩² = 0.60, over 3 bands. Summed over the polar modes, α is 1.36, and with a mean phonon of 38 meV the length √(ħ/2mω) is 13.0 Å. The polaron is bound by 52.1 meV, and its mass is 0.79. By direction and band, the masses run from about 0.32 to 1.6 or more, so one mass stands for them only roughly.", "Holes, at a point near k = (0.13, 0.13, 0): the conductivity mass is 0.86, and α uses ⟨√m⟩² = 1.1. Summed over the polar modes, α is 1.78, and with a mean phonon of 39 meV the length √(ħ/2mω) is 9.5 Å. The polaron is bound by 70.6 meV, and its mass is 1.4. With the band's anisotropy, the coupling adds to the polaron's mass, to first order, as α = 2.42 would in a round band. By direction and band, the masses run from about 0.39 to 4.8 or more, so one mass stands for them only roughly.", "Each band within 0.12 eV of an edge is calculated out to 0.4 Å⁻¹ from it, and interpolated smoothly between the calculated directions. The conductivity mass is from the carriers' mean squared speed in those bands, by Boltzmann's weights. Their kT is set to two fifths of the phonons' energy, so that a parabolic band's current would be carried at that energy.", "For the coupling and the range of masses, a band is taken as a parabola in each direction, which understates α and the polaron's mass where it flattens further out. Where it doesn't reach the phonons' energy, the parabola is fitted where it comes nearest to that, and is rough. In the coupling, a split-off band counts by its Boltzmann factor at 300 K, or is left out if it's over 0.04 eV away and flat in some direction. A polaron's mass is the conductivity mass times the factor that Feynman's whole solution gives for the ellipsoid that best fits its band.", "With so narrow a calculated gap, ε∞ and a light band's mass can be far off, and the polarons' values with them.", "The remaining notes are on the crystal's structure and ground state.", "The crystal's relaxation began in space group C2/m with 12 atoms in the primitive cell, and ended within 0.03 Å of the higher symmetry of space group R-3m."]}, "run_times": {"this_property": ["r²SCAN+rVV10 finite-difference Γ-point phonons with their ground state (12 atoms, 72 k-points): 1.8 min on 16 vCPUs (AMD EPYC).", "r²SCAN DFPT permittivity and Born charges with their ground state (12 atoms, 72 k-points, 6×6×6 k-mesh for the density and further k-points of its own for the field's response): 76 s on 16 vCPUs (AMD EPYC).", "r²SCAN+rVV10 single point with band energies, 2 runs (12 atoms, 3×3×3 k-mesh): 12 s (bands at 105 k-points) and 13 s (bands at 196 k-points) on 16 vCPUs (AMD EPYC).", "r²SCAN+rVV10 single point with band energies (12 atoms, 3×3×3 k-mesh, bands at 6 k-points): 8 s on 4 vCPUs (AMD EPYC).", "r²SCAN+rVV10 single point with band energies (12 atoms, 3×3×3 k-mesh, bands at 197 k-points): 39 s on 4 vCPUs (Intel Xeon).", "Together these used 59 vCPU-minutes."]}}